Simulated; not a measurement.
{"formula": "Fe3NiRh12", "space_group": "P4/mmm", "property": "electric field gradients and quadrupole couplings", "method": {"name": "r²SCAN", "program": "our DFT code", "known_error": "In our tests on 74 crystals, none a known magnet or with a U, 83 quadrupole couplings lay typically 10% from the measured ones, but small ones can be far off, and in four salts with nearly degenerate d orbitals Fe's Mössbauer splittings were mostly 1.6 to 3 times too large."}, "notes": ["The gradients are for atoms at rest. Vzz is the tensor's principal value of largest size. A coupling is the size of eQVzz/h, for the isotope's tabulated quadrupole moment Q (Stone, IAEA, INDC(NDS)-0833, 2021). A site's number counts its element's sites in the structure's order.", "The gradient at Ni is less sure than the known error says. In our repeats of gradients over 0.3 × 10²¹ V/m² that passed our other checks, our DFT code's and VASP's sizes differed by over a quarter at 17 of 48 sites of Ni and 12 of 44 of Ir, against 4% of all others.", "The gradients are those of the magnetic state, whose order, uneven filling of the orbitals or slight distortion can give a site a gradient or an asymmetry that the structure's symmetry forbids. Where it makes a site's atoms differ, the largest is given. An NQR line leaves out the hyperfine field of that order, which would split it.", "The remaining notes are on the crystal's structure and ground state.", "r²SCAN puts the magnetic metals Cr, Fe and Co too low in energy beside many of their compounds, so one that has been made can seem unstable, most of all where that element is among its competing phases.", "r²SCAN can give a metal moments that are too large, or that the real one lacks, and can choose the wrong order."], "caution": "Some of these results are doubtful; see the notes after them.", "structure": {"cell": {"a": 3.773, "c": 15.048}, "sites": [["Fe", "1a", 0, 0, 0], ["Fe", "2g", 0, 0, 0.2505], ["Ni", "1b", 0, 0, 0.5], ["Rh", "1c", 0.5, 0.5, 0], ["Rh", "1d", 0.5, 0.5, 0.5], ["Rh", "2h", 0.5, 0.5, 0.2505], ["Rh", "4i", 0, 0.5, 0.1254], ["Rh", "4i", 0, 0.5, 0.3766]], "relaxed_in": "r²SCAN", "starting_structure": "a calculated one from the Alexandria database"}, "values": {"sites": {"Fe1": {"Vzz_1e21_V_per_m2": -0.11, "asymmetry": 0.0}, "Fe2": {"Vzz_1e21_V_per_m2": -0.66, "asymmetry": 0.0}, "Ni": {"Vzz_1e21_V_per_m2": 0.34, "asymmetry": 0.0, "Vzz_axis": "along c", "isotope": "61Ni", "quadrupole_coupling_size_MHz": 1.32, "highest_NQR_line_MHz": 0.661}, "Rh1": {"Vzz_1e21_V_per_m2": -0.51, "asymmetry": 0.0}, "Rh2": {"Vzz_1e21_V_per_m2": 1.25, "asymmetry": 0.0}, "Rh3": {"Vzz_1e21_V_per_m2": -0.58, "asymmetry": 0.0}, "Rh4": {"Vzz_1e21_V_per_m2": -0.92, "asymmetry": 0.23}, "Rh5": {"Vzz_1e21_V_per_m2": 0.68, "asymmetry": 0.11}}}, "ground_state": {"method": "r²SCAN", "program": "our DFT code", "energy_above_hull_meV_per_atom": 27, "magnetic_order": "ferrimagnetic", "kind_of_order_is_decided_in_this_method": false}, "notes_on_the_results": {"notes": ["At Ni, a coarser mesh of k-points changes the gradient by 8%.", "By Löwdin's projections, Ni's d orbitals hold 8.68 electrons, and dxy + dx²−y² − (dxz + dyz)/2 − dz² is +0.01, with z along the axis of Vzz. These counts move charge from anions to cations, so they compare only between sites with like neighbours, and to about 0.03 electron. A positive imbalance makes Vzz more positive, but uneven p orbitals, which aren't counted, often outweigh it.", "At Fe1, Fe2, Rh1, Rh2, Rh3, Rh4 and Rh5, a coarser mesh of k-points may change the gradient by up to a quarter, or by 0.04 × 10²¹ V/m² where it is small.", "The remaining notes are on the crystal's structure and ground state.", "The magnetic order is undecided, since the lowest states are too close to rank with confidence."]}, "run_times": {"this_property": ["Our DFT code, r²SCAN single point with electric field gradients, 2 runs (16 atoms, spin-polarised): 89 s (400 k-points) and 2.5 min (864 k-points) on 16 vCPUs (Intel Xeon).", "Our DFT code, r²SCAN single point (16 atoms, 972 k-points, spin-polarised): 3.1 min on 16 vCPUs (Intel Xeon).", "Together these used 1.9 vCPU-hours."]}}